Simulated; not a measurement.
{"material": "TaCr₂ on AlGaN₂(0001)", "family": "contacts to nitride semiconductors", "design": {"semiconductor": "AlGaN2", "face": "(0001)", "contact": "TaCr2"}, "name": "TaCr₂ on AlGaN₂(0001)", "semiconductor": "AlGaN2", "semiconductor_face": "(0001)", "contact": "TaCr2", "contact_structure": "relaxed from COD 1527318", "contact_space_group": "P6_3/mmc", "spin": "none, so any magnetic order is left out", "terminating_element": null, "segregated_element": null, "method": "Periodic cells of alternating semiconductor and contact, each with two interfaces and its own orientation of the contact, which takes the strain. The learned potential PET-MAD chose each cell's endings and arrangement. Our DFT code then relaxed all but the semiconductor's middle in r²SCAN (PAW, 480 eV). A barrier joins r²SCAN's Fermi level to the bulk's HSE06 band edges through the electrostatic potential in that middle, with spin–orbit coupling in the valence edge. It is the named face's, and the interface energy is the mean of that face's and the opposite one's. The interface energy is against the bulk semiconductor and the strained contact, whose strain energy is the learned potential's, at the chemical potentials given, which are in the middle of any range that is left free, and against the pure element for any added atoms. That with no reservoir has each cell at the potentials that favour it least, of those that the two crystals allow with the difference between the two mixed elements held as given. A relaxation has settled once its forces are under 0.12 eV/Å and the next step promises under 0.03 eV, or once they are under 0.35 eV/Å and two steps have gained under 0.03 eV.", "check_against_measurements": {"summary": "This method failed its comparison with measurements on such contacts. Against published electron barriers of 13 contacts on GaN and AlN, it was 1.16 eV off (root mean square), though studies of n-type and p-type layers differ by more than that among themselves. Within one study, the difference between two contacts was 1.00 eV off, which is worse than the 0.42 eV of predicting none. AlGaN₂, BN, most compounds and interface energies are unchecked. That comparison came before the search was made to favour stoichiometric faces, and a rerun of most of its cases was still worse than predicting none. The calculated gaps of GaN and AlN are 3.15 and 5.61 eV, against a measured 3.43 (Liu et al., MRS Proceedings) and 6.02 (Physical Review B 82, 075208, 2010). So these values are this method's, and aren't known to be a real contact's.", "properties": {}}, "notes": ["with one cell, the barrier is that of the arrangement found, and another search could give a different one", "across this face the ordered alloy is a stack of pure planes, and each face is tried with only three of its four endings, so which parent compound's layer the contact meets, and a surplus of up to a plane, needn't be a preference", "on this polar face the barrier is rough, as the potential's slope in the semiconductor's middle is followed in a straight line to the face", "every interface is clean and at 0 K; the search lets the outer 3 to 4 Å of each crystal mix, which for a reactive metal can take up most or all of the contact, as that may be only 11 Å thick", "the search is short and can miss the lowest arrangement, and the barriers have no image lowering or band bending", "the k-mesh is shifted to leave out the zone's centre, so states at a band's very edge aren't sampled; a negative barrier means that the Fermi level lies in the band, and its size is rough", "VASP supplied the band edges' small steps from the k-mesh to the true extrema, and the spin–orbit shift", "the two mixed elements' chemical potentials differ as the energies of formation of AlN and GaN do, or as nearly as the contact allows", "in choosing the cells, any more or less N than a stoichiometric face has was priced at whichever end of the semiconductor's range of chemical potentials favours it least", "AlGaN₂ is an ordered crystal, which stands for the alloy with equal parts", "the search could add or remove outer atoms, so the element that meets the contact needn't be the one that usually ends this face"], "caution": "Some of these results are doubtful; see the notes after them.", "electron_barrier_eV": 1.48, "hole_barrier_eV": 2.7, "hse06_band_gap_eV": 4.18, "interface_energy_J_per_m2": 1.17, "interface_energy_with_no_reservoir_J_per_m2": 1.67, "values_are": "means over the cells", "cells_without_a_result": 0, "barrier_standard_error_eV": 0.27, "barrier_standard_error_is": "from the 0.27 eV by which such a contact's cells usually scatter", "chemical_potentials_against_the_elements_eV": {"Al": -2.6, "Ga": -0.65, "N": -0.65, "Ta": -0.16, "Cr": -0.08}, "cells": [{"contact_face": "(0001)", "contact_strains_percent": [-1.3, -1.3], "area_angstrom2": 60.0, "formula": "Al28Cr51Ga28N61Ta29", "electron_barrier_eV": 1.48, "hole_barrier_eV": 2.7, "interface_energy_J_per_m2": 1.17, "rough_electron_barrier_at_the_opposite_face_eV": 1.77, "k_mesh": [4, 4, 1], "largest_force_eV_per_angstrom": 0.115, "relaxation_settled": true, "thickest_mixed_layer_angstrom": 0.1, "contact_atoms": 80, "contact_atoms_over_3.6_angstrom_from_the_semiconductors": 55, "structure_from_the_learned_potential": {"lattice_angstrom": [[-1.573, 8.172, 0.0], [-6.291, -5.448, 0.0], [-2.032, -5.444, 39.552]], "species": ["Cr", "Cr", "Cr", "Cr", "Cr", "Cr", "Cr", "Cr", "Cr", "Ta", "Ta", "Ta", "Cr", "Cr", "Cr", "Ta", "Ta", "Ta", "N", "N", "N", "N", "N", "N", "N", "Ga", "Ga", "Ga", "Ga", "Ga", "Ga", "N", "N", "N", "N", "N", "N", "N", "Al", "Al", "Al", "Al", "Al", "Al", "Al", "N", "N", "N", "N", "N", "N", "N", "Ga", "Ga", "Ga", "Ga", "Ga", "Ga", "Ga", "N", "N", "N", "N", "N", "N", "N", "Al", "Al", "Al", "Al", "Al", "Al", "Al", "N", "N", "N", "N", "N", "N", "N", "Ga", "Ga", "Ga", "Ga", "Ga", "Ga", "Ga", "N", "N", "N", "N", "N", "N", "N", "Al", "Al", "Al", "Al", "Al", "Al", "Al", "N", "N", "N", "N", "N", "N", "N", "Ga", "Ga", "Ga", "Ga", "Ga", "Ga", "Ga", "Al", "N", "N", "N", "N", "Al", "N", "Al", "N", "Al", "Al", "N", "Al", "Al", "N", "N", "N", "N", "N", "Ta", "Ta", "Cr", "Cr", "Ga", "Cr", "Ta", "Ta", "Ta", "Cr", "Cr", "Cr", "Cr", "Cr", "Cr", "Cr", "Cr", "Cr", "Ta", "Ta", "Ta", "Cr", "Cr", "Cr", "Ta", "Ta", "Ta", "Cr", "Cr", "Cr", "Cr", "Cr", "Cr", "Cr", "Cr", "Cr", "Ta", "Ta", "Ta", "Cr", "Cr", "Cr", "Ta", "Ta", "Ta", "Cr", "Cr", "Cr", "Cr", "Cr", "Cr", "Cr", "Cr", "Cr", "Ta", "Ta", "Ta", "Cr", "Cr", "Cr", "Ta", "Ta", "Ta"], "cartesian_positions_angstrom": [[-1.834, -1.372, -14.506], [-1.836, 4.987, -14.503], [-4.19, 4.535, -14.504], [-3.423, 0.458, -14.415], [-5.75, -0.001, -14.414], [-4.982, 2.244, -14.414], [-5.025, -4.091, -14.37], [-1.026, 0.94, -14.369], [-6.53, -2.317, -14.369], [-2.567, 2.763, -12.966], [-7.404, 1.836, -12.965], [-4.182, -1.888, -12.966], [-2.236, -0.084, -12.308], [-5.105, 3.548, -12.307], [-6.811, -0.753, -12.304], [-3.145, 5.444, -12.19], [-4.718, 0.903, -12.029], [-6.29, -3.635, -11.756], [-4.568, -2.765, -10.932], [-1.682, 8.057, -10.932], [-1.613, 2.87, -10.932], [-4.765, 2.648, -10.519], [-3.186, 0.074, -10.518], [-6.203, -0.007, -10.514], [-3.146, 5.446, -10.196], [-4.691, -1.048, -9.844], [-3.041, 1.905, -9.845], [-6.423, 1.858, -9.846], [-1.567, -0.834, -9.785], [-1.51, 4.494, -9.787], [-4.788, 4.504, -9.786], [-4.698, -0.938, -7.926], [-3.13, 1.847, -7.927], [-6.325, 1.813, -7.927], [-1.547, 4.513, -7.89], [-1.562, -0.873, -7.889], [-4.754, 4.531, -7.888], [-6.291, -3.632, -7.834], [-3.146, 5.448, -7.34], [-6.279, -0.009, -7.319], [-3.144, 0.014, -7.319], [-4.732, 2.718, -7.319], [-4.779, -2.759, -7.291], [-1.512, 2.688, -7.292], [-6.29, -5.378, -7.292], [-4.71, -2.716, -5.409], [-6.283, -0.0, -5.445], [-3.15, 0.009, -5.445], [-4.725, 2.718, -5.445], [0.001, -0.011, -5.41], [-1.585, 2.729, -5.41], [-3.146, 5.448, -5.458], [-6.292, -3.631, -4.76], [-1.575, 4.543, -4.758], [-4.714, -0.908, -4.749], [-6.294, 1.813, -4.75], [-1.574, -0.909, -4.758], [-3.148, 1.821, -4.75], [-4.717, 4.541, -4.758], [-6.291, -3.632, -2.798], [-1.573, 4.54, -2.798], [-4.718, -0.908, -2.798], [-6.291, 1.816, -2.798], [-1.573, -0.908, -2.798], [-3.145, 1.816, -2.798], [-4.718, 4.54, -2.798], [-4.718, -2.724, -2.226], [-6.291, 0.0, -2.226], [-3.145, 0.0, -2.226], [-4.718, 2.724, -2.226], [0.0, 0.0, -2.226], [-1.573, 2.724, -2.226], [-3.145, 5.448, -2.226], [-4.718, -2.724, -0.334], [-6.291, 0.0, -0.334], [-3.145, 0.0, -0.334], [-4.718, 2.724, -0.334], [0.0, 0.0, -0.334], [-1.573, 2.724, -0.334], [-3.145, 5.448, -0.334], [-6.291, -3.632, 0.334], [-1.573, 4.54, 0.334], [-4.718, -0.908, 0.334], [-6.291, 1.816, 0.334], [-1.573, -0.908, 0.334], [-3.145, 1.816, 0.334], [-4.718, 4.54, 0.334], [-6.291, -3.632, 2.3], [-1.573, 4.54, 2.3], [-4.718, -0.908, 2.3], [-6.291, 1.816, 2.3], [-1.573, -0.908, 2.3], [-3.145, 1.816, 2.3], [-4.718, 4.54, 2.3], [-4.718, -2.724, 2.872], [-6.291, 0.0, 2.872], [-3.145, 0.0, 2.872], [-4.718, 2.724, 2.872], [0.0, 0.0, 2.872], [-1.573, 2.724, 2.872], [-3.145, 5.448, 2.872], [-4.72, -2.725, 4.761], [-6.304, 0.001, 4.788], [-3.149, -0.001, 4.779], [-4.727, 2.727, 4.785], [0.008, -0.01, 4.777], [-1.57, 2.722, 4.779], [-3.141, 5.462, 4.781], [-6.28, -3.644, 5.397], [-1.586, 4.534, 5.439], [-4.73, -0.913, 5.398], [-6.291, 1.812, 5.448], [-1.569, -0.892, 5.436], [-3.149, 1.818, 5.408], [-4.714, 4.555, 5.401], [-4.714, -2.734, 7.925], [-6.248, -3.66, 7.374], [-4.749, -0.939, 7.371], [-4.714, 4.586, 7.372], [-1.573, -0.855, 7.432], [-7.838, 2.739, 8.047], [-1.605, 4.502, 7.43], [-1.537, 2.658, 7.936], [-6.269, 1.804, 7.475], [-3.215, 0.002, 7.933], [-3.161, 5.483, 7.989], [-3.151, 1.818, 7.391], [-6.302, -0.054, 7.988], [-4.686, 2.791, 7.956], [-3.194, 5.768, 9.843], [-3.644, 0.089, 9.787], [-1.3, 2.147, 9.786], [-6.46, -0.291, 9.842], [-4.371, 3.136, 9.789], [-3.104, 1.832, 10.632], [-1.469, 6.419, 10.712], [-2.561, -1.012, 10.75], [-0.852, 3.64, 10.763], [-4.677, -2.78, 10.783], [-5.775, 2.84, 10.923], [-3.629, 4.52, 11.44], [-0.442, 0.944, 11.378], [-5.111, -0.058, 11.435], [-2.767, 0.47, 12.982], [-4.385, 2.22, 12.994], [-2.057, 2.731, 12.988], [-3.586, -1.836, 12.942], [-1.284, 5.011, 12.993], [-2.796, 6.835, 13.019], [-5.963, -2.265, 12.946], [-6.758, 1.783, 13.029], [-5.978, 4.099, 12.994], [-3.615, 4.534, 14.507], [-5.166, -0.022, 14.497], [-0.457, 0.924, 14.49], [-2.547, -0.912, 14.978], [-5.703, 2.707, 14.987], [-0.989, 3.635, 14.976], [-1.506, 6.352, 15.52], [-3.08, 1.81, 15.511], [-4.653, -2.728, 15.49], [-3.863, 5.87, 17.023], [-5.432, 1.326, 17.024], [-0.715, 2.244, 17.02], [-4.638, 3.642, 17.022], [-6.205, -0.899, 17.02], [-1.484, 0.016, 17.025], [-2.321, 4.091, 17.026], [-3.884, -0.453, 17.018], [-7.037, 3.185, 17.024], [-1.508, 6.351, 18.558], [-3.079, 1.812, 18.556], [-4.652, -2.73, 18.55], [-2.555, -0.914, 19.048], [-5.7, 2.719, 19.05], [-0.982, 3.627, 19.048], [-3.605, 4.535, 19.548], [-5.176, -0.006, 19.536], [-0.458, 0.904, 19.546], [-2.8, 6.8, 21.078], [-4.364, 2.26, 21.071], [-5.934, -2.286, 21.067], [-6.776, 1.793, 21.068], [-2.047, 2.708, 21.078], [-3.623, -1.84, 21.07], [-1.253, 5.014, 21.072], [-2.821, 0.48, 21.069], [-5.967, 4.1, 21.079], [-3.604, 4.535, 22.612], [-5.177, -0.005, 22.574], [-0.459, 0.904, 22.608], [-2.554, -0.915, 23.12], [-5.7, 2.721, 23.12], [-0.985, 3.627, 23.121], [-1.513, 6.348, 23.585], [-3.08, 1.818, 23.587], [-4.647, -2.731, 23.587]]}, "structure_relaxed_in_r2scan": {"lattice_angstrom": [[-1.573, 8.172, 0.0], [-6.291, -5.448, 0.0], [-2.02, -5.445, 39.527]], "species": ["Cr", "Cr", "Cr", "Cr", "Cr", "Cr", "Cr", "Cr", "Cr", "Ta", "Ta", "Ta", "Cr", "Cr", "Cr", "Ta", "Ta", "Ta", "N", "N", "N", "N", "N", "N", "N", "Ga", "Ga", "Ga", "Ga", "Ga", "Ga", "N", "N", "N", "N", "N", "N", "N", "Al", "Al", "Al", "Al", "Al", "Al", "Al", "N", "N", "N", "N", "N", "N", "N", "Ga", "Ga", "Ga", "Ga", "Ga", "Ga", "Ga", "N", "N", "N", "N", "N", "N", "N", "Al", "Al", "Al", "Al", "Al", "Al", "Al", "N", "N", "N", "N", "N", "N", "N", "Ga", "Ga", "Ga", "Ga", "Ga", "Ga", "Ga", "N", "N", "N", "N", "N", "N", "N", "Al", "Al", "Al", "Al", "Al", "Al", "Al", "N", "N", "N", "N", "N", "N", "N", "Ga", "Ga", "Ga", "Ga", "Ga", "Ga", "Ga", "Al", "N", "N", "N", "N", "Al", "N", "Al", "N", "Al", "Al", "N", "Al", "Al", "N", "N", "N", "N", "N", "Ta", "Ta", "Cr", "Cr", "Ga", "Cr", "Ta", "Ta", "Ta", "Cr", "Cr", "Cr", "Cr", "Cr", "Cr", "Cr", "Cr", "Cr", "Ta", "Ta", "Ta", "Cr", "Cr", "Cr", "Ta", "Ta", "Ta", "Cr", "Cr", "Cr", "Cr", "Cr", "Cr", "Cr", "Cr", "Cr", "Ta", "Ta", "Ta", "Cr", "Cr", "Cr", "Ta", "Ta", "Ta", "Cr", "Cr", "Cr", "Cr", "Cr", "Cr", "Cr", "Cr", "Cr", "Ta", "Ta", "Ta", "Cr", "Cr", "Cr", "Ta", "Ta", "Ta"], "cartesian_positions_angstrom": [[-1.853, -1.378, -14.512], [-1.849, 4.998, -14.515], [-4.192, 4.522, -14.511], [-3.404, 0.452, -14.398], [-5.786, -0.012, -14.398], [-4.997, 2.259, -14.402], [-5.04, -4.092, -14.387], [-1.024, 0.945, -14.385], [-6.543, -2.319, -14.394], [-2.55, 2.793, -12.99], [-7.447, 1.833, -12.988], [-4.19, -1.91, -12.988], [-2.309, -0.072, -12.342], [-5.087, 3.535, -12.325], [-6.799, -0.75, -12.322], [-3.158, 5.443, -12.168], [-4.735, 0.916, -12.044], [-6.296, -3.64, -11.776], [-4.583, -2.747, -10.932], [-1.644, 8.062, -10.923], [-1.617, 2.851, -10.928], [-4.781, 2.653, -10.496], [-3.175, 0.089, -10.499], [-6.197, -0.023, -10.497], [-3.143, 5.452, -10.159], [-4.678, -1.043, -9.84], [-3.05, 1.917, -9.845], [-6.422, 1.847, -9.836], [-1.563, -0.814, -9.815], [-1.498, 4.493, -9.81], [-4.796, 4.501, -9.811], [-4.694, -0.934, -7.9], [-3.132, 1.848, -7.904], [-6.322, 1.808, -7.899], [-1.544, 4.509, -7.884], [-1.557, -0.867, -7.886], [-4.757, 4.531, -7.884], [-6.289, -3.632, -7.805], [-3.144, 5.449, -7.374], [-6.279, -0.015, -7.32], [-3.136, 0.016, -7.323], [-4.733, 2.722, -7.322], [-4.772, -2.758, -7.294], [-1.514, 2.692, -7.296], [-6.291, -5.383, -7.295], [-4.705, -2.717, -5.395], [-6.282, -0.003, -5.431], [-3.146, 0.008, -5.433], [-4.723, 2.718, -5.432], [0.001, -0.014, -5.395], [-1.584, 2.73, -5.396], [-3.144, 5.448, -5.461], [-6.29, -3.632, -4.769], [-1.576, 4.545, -4.767], [-4.712, -0.908, -4.757], [-6.293, 1.811, -4.757], [-1.574, -0.914, -4.767], [-3.147, 1.82, -4.757], [-4.711, 4.541, -4.767], [-6.291, -3.632, -2.798], [-1.573, 4.54, -2.798], [-4.718, -0.908, -2.798], [-6.291, 1.816, -2.798], [-1.573, -0.908, -2.798], [-3.145, 1.816, -2.798], [-4.718, 4.54, -2.798], [-4.718, -2.724, -2.226], [-6.291, 0.0, -2.226], [-3.145, 0.0, -2.226], [-4.718, 2.724, -2.226], [0.0, 0.0, -2.226], [-1.573, 2.724, -2.226], [-3.145, 5.448, -2.226], [-4.718, -2.724, -0.334], [-6.291, 0.0, -0.334], [-3.145, 0.0, -0.334], [-4.718, 2.724, -0.334], [0.0, 0.0, -0.334], [-1.573, 2.724, -0.334], [-3.145, 5.448, -0.334], [-6.291, -3.632, 0.334], [-1.573, 4.54, 0.334], [-4.718, -0.908, 0.334], [-6.291, 1.816, 0.334], [-1.573, -0.908, 0.334], [-3.145, 1.816, 0.334], [-4.718, 4.54, 0.334], [-6.291, -3.632, 2.3], [-1.573, 4.54, 2.3], [-4.718, -0.908, 2.3], [-6.291, 1.816, 2.3], [-1.573, -0.908, 2.3], [-3.145, 1.816, 2.3], [-4.718, 4.54, 2.3], [-4.718, -2.724, 2.872], [-6.291, 0.0, 2.872], [-3.145, 0.0, 2.872], [-4.718, 2.724, 2.872], [0.0, 0.0, 2.872], [-1.573, 2.724, 2.872], [-3.145, 5.448, 2.872], [-4.719, -2.724, 4.747], [-6.303, 0.004, 4.774], [-3.147, -0.001, 4.766], [-4.724, 2.73, 4.771], [0.01, -0.01, 4.765], [-1.563, 2.72, 4.768], [-3.139, 5.461, 4.77], [-6.272, -3.648, 5.422], [-1.583, 4.534, 5.446], [-4.73, -0.916, 5.409], [-6.289, 1.816, 5.465], [-1.565, -0.891, 5.451], [-3.146, 1.82, 5.414], [-4.718, 4.559, 5.415], [-4.711, -2.724, 7.985], [-6.24, -3.661, 7.369], [-4.748, -0.93, 7.356], [-4.718, 4.586, 7.361], [-1.577, -0.858, 7.421], [-7.84, 2.737, 8.103], [-1.605, 4.508, 7.422], [-1.524, 2.656, 7.931], [-6.264, 1.809, 7.458], [-3.213, 0.007, 7.923], [-3.167, 5.483, 7.985], [-3.144, 1.824, 7.372], [-6.3, -0.042, 7.983], [-4.686, 2.793, 7.952], [-3.232, 5.768, 9.843], [-3.627, 0.114, 9.779], [-1.293, 2.165, 9.769], [-6.451, -0.293, 9.837], [-4.392, 3.115, 9.78], [-3.097, 1.866, 10.601], [-1.491, 6.403, 10.682], [-2.587, -1.004, 10.734], [-0.818, 3.655, 10.771], [-4.666, -2.749, 10.661], [-5.779, 2.882, 10.974], [-3.628, 4.532, 11.464], [-0.461, 0.921, 11.359], [-5.104, -0.041, 11.453], [-2.763, 0.457, 12.964], [-4.36, 2.204, 12.986], [-2.058, 2.731, 12.965], [-3.598, -1.84, 12.925], [-1.288, 5.001, 12.968], [-2.813, 6.826, 12.977], [-5.975, -2.249, 12.91], [-6.758, 1.783, 13.003], [-5.985, 4.086, 12.949], [-3.626, 4.532, 14.486], [-5.168, -0.026, 14.473], [-0.454, 0.925, 14.457], [-2.55, -0.91, 14.984], [-5.705, 2.702, 14.979], [-0.987, 3.634, 14.981], [-1.505, 6.351, 15.468], [-3.077, 1.806, 15.485], [-4.656, -2.732, 15.436], [-3.868, 5.865, 16.992], [-5.431, 1.328, 16.994], [-0.714, 2.236, 16.993], [-4.635, 3.638, 16.994], [-6.207, -0.9, 16.987], [-1.483, 0.009, 16.998], [-2.319, 4.087, 16.996], [-3.89, -0.457, 16.986], [-7.038, 3.177, 16.991], [-1.506, 6.347, 18.54], [-3.072, 1.803, 18.548], [-4.652, -2.735, 18.533], [-2.553, -0.921, 19.02], [-5.7, 2.718, 19.022], [-0.982, 3.622, 19.02], [-3.604, 4.529, 19.504], [-5.175, -0.009, 19.492], [-0.454, 0.898, 19.518], [-2.795, 6.795, 21.049], [-4.358, 2.256, 21.042], [-5.934, -2.293, 21.043], [-6.768, 1.789, 21.043], [-2.038, 2.701, 21.051], [-3.621, -1.842, 21.038], [-1.247, 5.011, 21.04], [-2.815, 0.476, 21.041], [-5.963, 4.092, 21.052], [-3.599, 4.536, 22.578], [-5.177, -0.008, 22.54], [-0.454, 0.896, 22.612], [-2.559, -0.917, 23.065], [-5.692, 2.717, 23.075], [-0.98, 3.626, 23.074], [-1.513, 6.343, 23.542], [-3.077, 1.817, 23.539], [-4.64, -2.736, 23.538]]}}], "notes_on_the_results": {"notes": ["in cell 1 the two interfaces together hold much more N than the semiconductor's formula gives, as the search could add and remove atoms; a real contact with less N to draw on could have another barrier", "the search could add or remove atoms at the chemical potentials given, as if from a reservoir, and the interface energy includes what that gained; had the two crystals been their only source, with pure elements left over or the alloy's proportions shifted, the same cells would give 1.67 J/m², or less if those elements reacted in turn"]}, "run_times": ["structure search with the learned potential PET-MAD (197 atoms): 1,316 s on 16 vCPUs (AMD EPYC).", "r²SCAN relaxation in our DFT code (197 atoms): 357 s on 16 vCPUs (AMD EPYC).", "r²SCAN single point in our DFT code (197 atoms): 3,904 s on 16 vCPUs (AMD EPYC)."]}